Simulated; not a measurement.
{"formula": "SrMgGaSn2", "space_group": "I-4m2", "property": "electric field gradients and quadrupole couplings", "method": {"name": "r²SCAN", "program": "dft", "known_error": "In our tests on 74 crystals, 83 quadrupole couplings of various elements lay typically 10% from the measured ones, and within 25% four times in five, though small ones can be far off."}, "notes": ["The gradients are for atoms at rest. Vzz is the tensor's principal value of largest size. A coupling is the size of eQVzz/h, for the isotope's tabulated quadrupole moment Q (Stone, IAEA, INDC(NDS)-0833, 2021).", "Spin–orbit coupling is left out, which can move the gradients at and beside Sn. In our tests it moved some heavy elements' by next to nothing, and Bi's in Bi₂Se₃ by over half."], "caution": "Some of these results are doubtful; see the notes after them.", "values": {"sites": {"Sr": {"Vzz_1e21_V_per_m2": 2.64, "asymmetry": 0.0, "isotope": "87Sr", "quadrupole_coupling_size_MHz": 19.5, "highest_NQR_line_MHz": 3.24}, "Mg": {"Vzz_1e21_V_per_m2": -0.53, "asymmetry": 0.0, "isotope": "25Mg", "quadrupole_coupling_size_MHz": 2.57, "highest_NQR_line_MHz": 0.772}, "Ga": {"Vzz_1e21_V_per_m2": 1.89, "asymmetry": 0.0, "Vzz_axis": "along c", "isotope": "69Ga", "quadrupole_coupling_size_MHz": 7.8, "highest_NQR_line_MHz": 3.9}, "Sn": {"Vzz_1e21_V_per_m2": -18.4, "asymmetry": 0.4}}}, "structure": {"cell": {"a": 4.53, "c": 13.26}, "sites": [["Sr", "2a", 0, 0, 0], ["Mg", "2c", 0, 0.5, 0.25], ["Ga", "2d", 0, 0.5, 0.75], ["Sn", "4e", 0, 0, 0.3841]], "relaxed_in": "r²SCAN", "starting_structure": "a calculated one from the Alexandria database"}, "ground_state": {"method": "r²SCAN", "program": "dft", "energy_above_hull_meV_per_atom": 85, "magnetic_order": "none"}, "notes_on_the_results": {"notes": ["By Löwdin's projections, Ga's p orbital along the axis of Vzz holds 0.70 electrons, and the two across it 0.80 each on average. These counts move charge from anions to cations, so they compare only between sites with like neighbours, and to about 0.03 electron. In our tests an imbalance of under 0.2 electron followed the gradient poorly.", "At Sr, Mg and Sn, a coarser mesh of k-points may change the gradient by up to a quarter, or by 0.04 × 10²¹ V/m² where it is small."]}, "run_times": {"this_property": ["r²SCAN single point with electric field gradients, 2 runs (5 atoms): 19 s (1,600 k-points) and 32 s (3,087 k-points) on 4 vCPUs (AMD EPYC).", "r²SCAN single point (5 atoms, 800 k-points): 22 s on 4 vCPUs (AMD EPYC).", "Together these used 4.9 vCPU-minutes."]}}